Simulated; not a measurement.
{"formula": "MgIn11", "space_group": "P4/mmm", "property": "optical response and colour of a metal", "method": {"name": "r²SCAN", "program": "dft", "known_error": "In our tests on 21 metals, its reflectance near 633 nm missed the measured one by 4 percentage points in the median, but by 19 to 28 in copper, TiN and AuAl₂, and in an earlier test by 38 in VN."}, "notes": ["The spectrum is that of independent particles, without local fields or spin–orbit coupling. The free electrons' damping isn't calculated, but taken as 0.1 eV. The transitions between bands are smeared by 0.1 eV, and their lifetimes, which would smooth peaks and dips, are left out.", "A reflectance is a flat surface's at normal incidence, and the colour is that of its mirror reflection in daylight. They and ε are means over polarisations. The film is free-standing and has that mean ε, and the sunlight is AM1.5G. The sphere is far smaller than the wavelength, and a value for a range is a mean over photon energy.", "The lowest plasmon is taken as the first energy at which ε₁ rises through zero with an ε₂ under 2, or under 5 if that zero is sharp. The strongest peak of energy loss can lie far higher. Over 8 eV ε₁ often grazes zero, so the plasmon can be many eV wide, and another zero could have counted. Its energy hasn't been tested against measurement."], "values": {"unscreened_plasma_energy_of_free_electrons_eV": 8.43, "least_unscreened_plasma_energy_over_polarisations_eV": 7.64, "polarisation_of_plasmon_and_onset": "across c", "lowest_plasmon_eV": 11.14, "interband_onset_eV": null, "reflectance_percent": {"450 nm": 91, "550 nm": 91, "633 nm": 90, "650 nm": 90}, "permittivity_at_633_nm": {"ε1": -42, "ε2": 16}, "interband_ε2": {"0.5 eV": 181, "0.75 eV": 84, "1 eV": 67, "1.25 eV": 44, "1.5 eV": 34, "2 eV": 14, "3 eV": 4.0, "5 eV": 0.89}, "plasmonic_quality_−ε1/ε2_at_633_nm": 2.7, "colour_CIELAB": {"L*": 96, "a*": 0, "b*": 0, "C*": 0}, "sunlight_absorbed_by_an_opaque_piece_percent": 10, "daylight_through_a_10_nm_film_percent": 14, "width_of_hyperbolic_range_eV": 0.0, "absorption_of_a_small_sphere_in_water_um2_per_um3": {"400 to 700 nm": 3.4, "700 to 1350 nm": 0.96}, "mean_interband_ε2_from_800_to_2500_nm": 72}, "structure": {"cell": {"a": 4.5, "c": 15.195}, "sites": [["Mg", "1a", 0, 0, 0], ["In", "1c", 0.5, 0.5, 0], ["In", "2e", 0, 0.5, 0.5], ["In", "2g", 0, 0, 0.3292], ["In", "2h", 0.5, 0.5, 0.327], ["In", "4i", 0, 0.5, 0.157]], "relaxed_in": "r²SCAN", "starting_structure": "a guess, made by putting other elements into another crystal's structure, and relaxing or resizing it with learned potentials"}, "ground_state": {"method": "r²SCAN", "program": "dft", "energy_above_hull_meV_per_atom": 22, "magnetic_order": "none"}, "notes_on_the_results": {"notes": ["The free electrons' plasma energy is 8.43 eV (8.8 across c and 7.6 along c). The plasmon is given for light polarised across c, where the crystal conducts best. With the transitions between bands, the lowest plasmon lies at 11.14 eV, where that polarisation's ε₁ rises through zero and ε₂, with the free electrons' part, is 0.08.", "For light polarised across c, the ε₂ of the transitions between bands is already over 1 at 0.3 eV, the lowest energy that is looked at, so no onset is given. A clear window, in which it stays under 1 just above the plasmon, is looked for only where the plasmon lies under 5 eV.", "The absorption of a small sphere of it in water has no strong, clear peak between 0.5 and 5 eV, but rises to 76 μm² per μm³ by 5 eV. The sphere's plasmon needs ε₁ near −3.5 and a small ε₂."]}, "run_times": {"this_property": ["r²SCAN single point with independent-particle optics (12 atoms, 196 k-points, 98-point k-mesh for the optics, 166 bands, k·p interpolation between the k-points): 1.9 min on 4 vCPUs (AMD EPYC)."]}}